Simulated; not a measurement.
{"formula": "CsRbCa2P2", "space_group": "P4mm", "property": "refractive index and optical absorption", "method": {"name": "r²SCAN+rVV10 by independent particles, moved to HSE06's gap, without excitons, local fields, phonons or spin–orbit coupling", "program": "dft", "known_error": "In our tests on 54 crystals with direct gaps over 1.2 eV, it missed the refractive index measured below the gap by 3% on average, while Abbe numbers were about a quarter too high, and absorption near the edge was often only half the measured."}, "notes": ["The onsets share the error of HSE06's gap. In our tests on 150 semiconductors to which it gave 1 to 4 eV, HSE06 missed the measured gap by 0.3 eV on average, and was up to about 1 eV too narrow in ionic ones.", "The remaining notes are on the crystal's structure and ground state.", "The gap in r²SCAN+rVV10 is typically 20 to 30% too narrow, by our tests."], "values": {"refractive_index_at_long_wavelengths": 2.31, "electronic_permittivity": 5.35, "refractive_index_at_589_nm": 2.56, "refractive_index_at_589_nm_by_polarisation": {"across c": 2.56, "along c": 2.58}, "birefringence_at_long_wavelengths": 0.006, "birefringence_at_589_nm": 0.02, "abbe_number": null, "onset_of_direct_absorption_at_1_per_μm_eV": 2.81, "onset_above_band_gap_eV": 0.49, "onset_of_direct_absorption_at_10_per_μm_eV": 2.99, "direct_absorption_at_589_nm_per_μm": 0, "efficiency_of_an_ideal_solar_cell_0.5_μm_thick_by_direct_absorption_percent": 5.8}, "structure": {"cell": {"a": 5.036, "c": 7.876}, "sites": [["Cs", "1a", 0, 0, 0], ["Rb", "1b", 0.5, 0.5, 0.2498], ["Ca", "2c", 0.5, 0, 0.6233], ["P", "1a", 0, 0, 0.4459], ["P", "1b", 0.5, 0.5, 0.8022]], "relaxed_in": "r²SCAN+rVV10", "starting_structure": "a calculated one from the Open Quantum Materials Database"}, "ground_state": {"method": "r²SCAN+rVV10", "program": "dft", "energy_above_hull_meV_per_atom": 4, "magnetic_order": "none"}, "notes_on_the_results": {"notes": ["Every transition is moved up by 0.41 eV, which makes the least direct gap 2.65 eV, as in HSE06. The band gap in HSE06 is 2.32 eV, and without phonons nothing is absorbed between the two.", "The transition across r²SCAN+rVV10's least direct gap, at M, is forbidden or nearly so: its Kane energy 2|p|²/m is under 0.01 eV. The first transition at that point whose mean Kane energy is 1 eV or more lies 0.21 eV higher.", "The polarisations' onsets lie close together: their spread, from where one reaches 1 per μm to where all do, is 0.04 eV.", "Up to 10 eV, the mean ε₂, smoothed by 0.1 eV, has peaks of 8.7 at 3.8 eV, 9.0 at 4.8 eV, 2.7 at 7.3 eV and 2.1 at 8.7 eV.", "The mean index rises by 0.2749 from 656 to 486 nm, for an Abbe number of 5.7, which doesn't count, since the crystal absorbs at or near those wavelengths.", "Sunlight (AM1.5G) offers 8.7 mA/cm² above the band gap of 2.32 eV, of which a film 500 nm thick on a mirror, with no reflection at its front, absorbs 3.2 by direct transitions. With only the radiative loss of a perfect absorber with that gap, a film's efficiency would be 5.8%. With so indirect a gap a real film also absorbs with a phonon's help, as silicon does, and could be far more efficient."]}, "run_times": {"this_property": ["HSE06 single point with band energies (6 atoms, 75 k-points, bands at 5 k-points): 9 s on 16 vCPUs (AMD EPYC).", "r²SCAN+rVV10 single point with independent-particle optics (6 atoms, 96 k-points, 48-point k-mesh for the optics, 69 bands, k·p interpolation between the k-points): 33 s on 4 vCPUs (AMD EPYC).", "r²SCAN+rVV10 single point with independent-particle optics (6 atoms, 96 k-points, 1 k-point for the optics, 23 empty bands): 18 s on 4 vCPUs (AMD EPYC).", "Together these used 5.8 vCPU-minutes."]}}